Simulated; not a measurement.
{"series": "Loss of NHMe from MCl3(NHMe) as a radical, in the gas", "what_changes": "the central atom, M", "about": "These values are gathered from the members' own records, and the series may have further members that aren't given here. A pair of members is compared in the methods that have both. The methods disagree on it if two put it in opposite orders, each by more than any stated margin, and it's otherwise too close to tell if one is within that margin. Signs are counted likewise. A percentage is null where the mean size is within the margin. Agreement between methods doesn't show that they're right.", "quantities": [{"quantity": "the reaction's enthalpy at 298 K, in kJ/mol", "methods_and_checks": [{"for": ["TiCl3(NHMe)", "ZrCl3(NHMe)", "HfCl3(NHMe)", "VCl3(NHMe)"], "about": "Single points, in Gaussian bases, on PBE0-D3(BJ) structures, with shared vibrational and spin–orbit terms. CCSD(T) is in a triple-zeta basis, with MP2's correction to quadruple zeta. A member may never have been made. The check that follows covers only the members that are marked as within it. On 30 measured transition metals' bond enthalpies (nearly all to F, Cl or methyl, and none of them to Zr or Hf), ωB97M-V is off by a mean of 18 kJ/mol (4.8%), and passes the marks that were set beforehand."}, {"for": ["SiCl3(NHMe)", "GeCl3(NHMe)", "SnCl3(NHMe)"], "about": "Single points, in Gaussian bases, on PBE0-D3(BJ) structures, with shared vibrational and spin–orbit terms. CCSD(T) is in a triple-zeta basis, with MP2's correction to quadruple zeta. A member may never have been made. The check that follows covers only the members that are marked as within it. On 36 measured main-group bond enthalpies (nearly all to H, halogens or alkyls, and none of them to Ga or In), ωB97M-V is off by a mean of 10 kJ/mol (3.1%), and passes the marks that were set beforehand."}], "members": [{"member": "TiCl3(NHMe)", "note": "ωB97M-V's reaction energy is 33 kJ/mol below CCSD(T)'s 340 (both electronic), so the main value is unsure.", "ωB97M-V": 295.5, "PBE0-D3(BJ)": 303.8, "r²SCAN-D4": 323.9, "ωB97M(2)": 325.2, "CCSD(T)": 328.8}, {"member": "ZrCl3(NHMe)", "ωB97M-V": 389.6, "PBE0-D3(BJ)": 383.1, "r²SCAN-D4": 377.5, "ωB97M(2)": 395.9, "CCSD(T)": 395.7}, {"member": "HfCl3(NHMe)", "ωB97M-V": 419.3, "PBE0-D3(BJ)": 408.8, "r²SCAN-D4": 402.5, "ωB97M(2)": 426.1, "CCSD(T)": 425.9}, {"member": "VCl3(NHMe)", "note": "ωB97M-V's reaction energy is 40 kJ/mol below CCSD(T)'s 310 (both electronic), so the main value is unsure. The DFT code warned of VCl3 in CCSD(T) (reference not lowest), so that method's value is less sure.", "ωB97M-V": 257.2, "PBE0-D3(BJ)": 267.7, "r²SCAN-D4": 295.3, "ωB97M(2)": 304.4, "CCSD(T)": 297.6}, {"member": "SiCl3(NHMe)", "ωB97M-V": 437.8, "PBE0-D3(BJ)": 411.6, "r²SCAN-D4": 397.5, "ωB97M(2)": 441.0, "CCSD(T)": 435.9}, {"member": "GeCl3(NHMe)", "ωB97M-V": 321.0, "PBE0-D3(BJ)": 308.6, "r²SCAN-D4": 294.3, "ωB97M(2)": 336.3, "CCSD(T)": 336.0}, {"member": "SnCl3(NHMe)", "ωB97M-V": 267.1, "PBE0-D3(BJ)": 252.8, "r²SCAN-D4": 239.7, "ωB97M(2)": 279.0, "CCSD(T)": 276.4}], "agreement": {"margin": 4.0, "all methods": {"on_each_member's_sign": {"agree": 7, "disagree": 0}, "on_each_pair's_order": {"agree": 17, "disagree": 3, "too_close_to_tell": 1}}, "PBE0-D3(BJ) against ωB97M-V": {"on_each_member's_sign": {"agree": 7, "disagree": 0}, "on_each_pair's_order": {"agree": 19, "disagree": 1, "too_close_to_tell": 1}, "mean_difference": -7.3, "mean_absolute_difference_as_percent_of_the_mean_size": 3.7, "mean_absolute_difference_in_changes_between_members_as_percent_of_their_mean_size": 17.1}, "r²SCAN-D4 against ωB97M-V": {"on_each_member's_sign": {"agree": 7, "disagree": 0}, "on_each_pair's_order": {"agree": 17, "disagree": 3, "too_close_to_tell": 1}, "mean_difference": -8.11, "mean_absolute_difference_as_percent_of_the_mean_size": 7.9, "mean_absolute_difference_in_changes_between_members_as_percent_of_their_mean_size": 38.4}, "ωB97M(2) against ωB97M-V": {"on_each_member's_sign": {"agree": 7, "disagree": 0}, "on_each_pair's_order": {"agree": 20, "disagree": 1}, "mean_difference": 17.2, "mean_absolute_difference_as_percent_of_the_mean_size": 5.0, "mean_absolute_difference_in_changes_between_members_as_percent_of_their_mean_size": 19.9}, "CCSD(T) against ωB97M-V": {"on_each_member's_sign": {"agree": 7, "disagree": 0}, "on_each_pair's_order": {"agree": 20, "disagree": 1}, "mean_difference": 15.5, "mean_absolute_difference_as_percent_of_the_mean_size": 4.7, "mean_absolute_difference_in_changes_between_members_as_percent_of_their_mean_size": 20.2}}}, {"quantity": "the length of the bond that breaks, in Å", "methods_and_checks": ["Relaxed in PBE0-D3(BJ), in the DFT code. On 33 measured gas-phase bond lengths, PBE0-D3(BJ) is off by a mean of 0.009 Å (0.5%), and passes the marks that were set beforehand."], "members": [{"member": "TiCl3(NHMe)", "PBE0-D3(BJ)": 1.829}, {"member": "ZrCl3(NHMe)", "PBE0-D3(BJ)": 1.978}, {"member": "HfCl3(NHMe)", "PBE0-D3(BJ)": 1.973}, {"member": "VCl3(NHMe)", "PBE0-D3(BJ)": 1.781}, {"member": "SiCl3(NHMe)", "PBE0-D3(BJ)": 1.68}, {"member": "GeCl3(NHMe)", "PBE0-D3(BJ)": 1.794}, {"member": "SnCl3(NHMe)", "PBE0-D3(BJ)": 1.993}]}]}